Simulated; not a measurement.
{"formula": "Na2U2HfSe6", "space_group": "C2/m", "property": "orbital make-up of the electronic states", "method": {"name": "r²SCAN+rVV10, with Löwdin's projections of the states", "program": "our DFT code", "known_error": "In our tests on 61 crystals, our DFT code and VASP agreed within 0.05 eV on a centre and 1 point on a share nine times in ten, but another choice of orbitals often changes a share by 10 to 60% of itself, and typically moves a centre by 0.1 eV, or by 0.3 for an early metal's d and 0.7 for a metal's p."}, "notes": ["Our DFT code projects the states on free atoms' orbitals, made orthogonal by Löwdin's method, and our own script averages over energy, so counts and shares are approximate.", "A shell's centre is the mean energy of the middle 80% of its filled states, over all its element's atoms, and its marks are the means around their 10% and 90% points. Its count includes its share of the bonds, so a formally empty shell has one too.", "Energies are from the Fermi level, and states are counted down to −12 eV, or −17 for U 6d, Hf 5d and Se 4p. A shell may have gaps between its marks, so its centre is a mean and needn't be a level. Weight in a distant band can pull a mark far out, and the centre too.", "In reality the 5f states of U are much changed by spin–orbit coupling and by correlation, which are left out, so their figures are only a rough guide.", "Densities of states are of both spins, and are converged to about 5%, except beside narrow peaks and in dips. Those at the Fermi level are averaged over about 0.1 eV, so beside a steep edge they take in its tail.", "The rest of the states lies in shells that aren't named, such as most elements' outer s, or in no orbital, as between the atoms. Most metals' empty p shells aren't projected on, so their neighbours' counts and shares take in part of that weight.", "The d shell of U is wide enough to take in part of the neighbours' states, so its weight in the filled states and at the Fermi level can be too high.", "These states are calculated without spin–orbit coupling, which would split Hf 5d and Se 4p.", "The remaining notes are on the crystal's structure and ground state.", "A partly filled 5f shell has several states in r²SCAN, and a calculation can end in one that is up to 0.1 eV per atom above the lowest, with another gap and another ranking of the magnetic orders.", "The ground state's moments on uranium are the spins alone, without the orbital moments that spin–orbit coupling brings. The real moments on uranium, and their order, may be quite different, or they may vanish.", "r²SCAN puts the filled 5f levels of uranium too high and the empty ones too low, which can close a gap, and then makes its magnetic order unreliable.", "r²SCAN+rVV10 can give a metal moments that are too large, or that the real one lacks, and can choose the wrong order."], "caution": "The crystal's structure or ground state is in some doubt; see the notes after the results.", "values": {"filled_shells": {"U 6d": {"electrons_per_atom": 2.1, "centre_eV": null, "lower_mark_eV": null, "upper_mark_eV": -2.3}, "U 5f": {"electrons_per_atom": 3.1, "centre_eV": -0.62, "lower_mark_eV": -2.7, "upper_mark_eV": -0.2}, "Hf 5d": {"electrons_per_atom": 2.6, "centre_eV": null, "lower_mark_eV": null, "upper_mark_eV": -1.7}, "Se 4p": {"electrons_per_atom": 4.6, "centre_eV": -3.58, "lower_mark_eV": -4.9, "upper_mark_eV": -2.4}}, "states_at_the_fermi_level_per_eV_per_atom": 0.076, "mean_states_per_eV_per_atom_in_ranges_from_the_fermi_level": {"−1.5 to 0 eV": 0.36, "−0.3 to 0 eV": 0.52, "0 to 0.3 eV": 0.084, "0 to 1.5 eV": 0.73}, "shares_at_the_fermi_level_percent": {"U 5f": 77, "Se 4p": 12, "U 6d": 6, "Hf 5d": 4, "the rest": 2}, "states_at_the_fermi_level_per_eV_per_atom_of_its_element": {"U 6d": 0.026, "U 5f": 0.32, "Hf 5d": 0.031, "Se 4p": 0.016}}, "structure": {"cell": {"a": 7.128, "b": 12.153, "c": 7.273, "beta": 109.17}, "sites": [["Na", "4g", 0, 0.172, 0], ["U", "4h", 0, 0.3347, 0.5], ["Hf", "2c", 0, 0, 0.5], ["Se", "4i", 0.2286, 0, 0.2689], ["Se", "8j", 0.2342, 0.1557, 0.7317]], "relaxed_in": "r²SCAN+rVV10", "starting_structure": "a calculated one from the Alexandria database"}, "ground_state": {"method": "r²SCAN+rVV10", "program": "our DFT code", "energy_above_hull_meV_per_atom": 50, "magnetic_order": "ferromagnetic", "kind_of_order_is_decided_in_this_method": false}, "notes_on_the_results": {"notes": ["Part of U 6d lies far down, among the s bands, which pull its lower mark down to −13.6 eV, and can pull its centre too, which comes out at −4.98 eV, so neither is given as a value.", "Part of Hf 5d lies far down, among the s bands, which pull its lower mark down to −10.5 eV, and can pull its centre too, which comes out at −4.31 eV, so neither is given as a value.", "Within 1.5 eV of the Fermi level the density of states, per eV and atom and averaged over about 0.1 eV, is highest (1.72) at +1.45 eV. Unaveraged, it is under 0.002, as in a gap or a very light band, from about −2.01 to −0.71 eV.", "The remaining notes are on the crystal's structure and ground state.", "The magnetic order is undecided, since an order that lay near or below parallel spins in rougher runs has no final run on this structure.", "The ground state's bands, in r²SCAN+rVV10, touch or overlap only slightly, and that functional can close a real gap.", "Spin–orbit coupling takes the ground state's density of states at the Fermi level from 0.08 to 0.10 per eV per atom."]}, "run_times": {"this_property": ["Our DFT code, r²SCAN+rVV10 single point with density of states (22 atoms, 120 k-points, 630-point k-mesh for the density of states, spin-polarised): 30 min on 32 vCPUs (Intel Xeon)."]}}